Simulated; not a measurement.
{"formula": "TlPbInCl6", "space_group": "P312", "property": "Bader charges", "method": {"name": "r²SCAN+rVV10, with Bader's analysis of the density", "program": "our DFT code", "known_error": "In our tests on over 100 crystals, our DFT code's and VASP's mean charges of an element differed by 0.01 e in the median, and by about 0.3 e at most, in perchlorates, where our DFT code's match a calculation with all the electrons."}, "notes": ["A Bader charge is not an oxidation state: in a salt it's usually smaller, and in an alloy it also counts how the atoms share the space.", "Our own script averages the atoms' charges, and gives any maximum of the density on a bond between two like atoms of a non-metal or metalloid to those atoms.", "The values leave out spin–orbit coupling.", "The remaining notes are on the crystal's structure and ground state.", "Without spin–orbit coupling, the gap in r²SCAN+rVV10 of a halide of Tl or Pb is typically about 10% too narrow.", "With spin–orbit coupling a gap in r²SCAN+rVV10 is usually too narrow, so it needn't be nearer the real one than the gap without."], "values": {"mean_charges_e": {"Tl": 0.79, "Pb": 1.34, "In": 1.75, "Cl": -0.65}, "mean_basin_volumes_Å3": {"Tl": 33.1, "Pb": 24.8, "In": 13.6, "Cl": 33.7}}, "structure": {"cell": {"a": 7.129, "c": 6.45}, "sites": [["Tl", "1a", 0, 0, 0], ["Pb", "1d", "1/3", "2/3", 0.5], ["In", "1f", "2/3", "1/3", 0.5], ["Cl", "6l", 0.387, 0.0376, 0.7303]], "relaxed_in": "r²SCAN+rVV10", "starting_structure": "a calculated one from the Alexandria database"}, "ground_state": {"method": "r²SCAN+rVV10", "program": "our DFT code", "energy_above_hull_meV_per_atom": 51, "magnetic_order": "none"}, "notes_on_the_results": {"notes": ["The basins leave out 4% of the cell, where the density is under 0.001 electrons per bohr³."]}, "run_times": {"this_property": ["Our DFT code, r²SCAN+rVV10 single point with Bader charges (9 atoms, 150 k-points): 26 s on 4 vCPUs (Intel Xeon)."]}}